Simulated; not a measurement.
{"formula": "Ba3Er2P4S16", "space_group": "Pbcn", "property": "relaxed structure and ground state", "method": {"name": "B3LYP", "program": "our DFT code", "in_general": "The crystal is relaxed with density functional theory in our DFT code, a plane-wave PAW code, using B3LYP, a hybrid functional that was fitted to molecules, with a fifth of exact exchange, with spin. DFT starts from a learned potential's guess (PET-MAD or PET-OMat) where that lies near the starting structure, and from the starting structure too where the guess goes far. A few collinear magnetic orders are tried wherever a moment survives, and the relaxation keeps the starting symmetry unless such an order lowers it. All this is at 0 K, for perfectly ordered crystals, without zero-point energy, spin–orbit coupling, a Hubbard U or long-range dispersion forces. Here r²SCAN relaxes each crystal first and searches its magnetic orders. B3LYP then relaxes it again on a coarser k-mesh, and its energy is corrected to the usual mesh by the change that r²SCAN shows between the two. In HSE06, where we tested it, that leaves an error of about 2 meV per atom in an insulator, and up to 20 in a metal. Where both functionals give a crystal no moments and a gap of over 0.15 eV, and r²SCAN shows that the coarser mesh displaces its structure, that is corrected in the same way.", "caveats": ["Holding 4f in the core can leave false steps in formation energy against La and Lu, which keep it in the valence. We haven't measured them in B3LYP. A frozen 4f shell overstates the lanthanides' contraction. In our r²SCAN tests against measured cells, insulators' volumes were typically 2% too large with Pr or Nd and 1 to 2% too small with Dy to Tm, against 0.5% too large with Y, La or Lu.", "Our PAW files hold the 4f electrons of Er in the core, as those of a trivalent ion, so its 4f moments and levels are left out unless a method treats that shell by name."]}, "notes": ["Er is calculated as trivalent, with its 4f electrons held in the core, so their moment and levels are left out. Its PAW file is pslibrary's, regenerated by Quantum ESPRESSO 7.5's atomic code with an added f projector that was set by agreement with VASP.", "Holding 4f in the core can leave false steps in formation energy against La and Lu, which keep it in the valence. We haven't measured them in B3LYP. A frozen 4f shell overstates the lanthanides' contraction. In our r²SCAN tests against measured cells, insulators' volumes were typically 2% too large with Pr or Nd and 1 to 2% too small with Dy to Tm, against 0.5% too large with Y, La or Lu."], "structure": {"cell": {"a": 19.751, "b": 10.566, "c": 12.917}, "sites": [["Ba", "4c", 0, 0.1134, 0.25], ["Ba", "8d", 0.2252, 0.2068, 0.5988], ["Er", "8d", 0.0729, 0.3732, 0.8869], ["P", "8d", 0.1011, 0.4937, 0.1406], ["P", "8d", 0.131, 0.069, 0.9484], ["S", "8d", 0.0176, 0.388, 0.0977], ["S", "8d", 0.0338, 0.1245, 0.9137], ["S", "8d", 0.0674, 0.3257, 0.6709], ["S", "8d", 0.1484, 0.0731, 0.1066], ["S", "8d", 0.1491, 0.1055, 0.3899], ["S", "8d", 0.1486, 0.4345, 0.2693], ["S", "8d", 0.1643, 0.4971, 0.5158], ["S", "8d", 0.1888, 0.2139, 0.8828]], "relaxed_in": "B3LYP", "starting_structure": "a measured one from the Crystallography Open Database", "before_relaxation": {"space_group": "Pbcn", "cell": {"a": 19.078, "b": 10.241, "c": 12.568}, "sites": [["Ba", "4c", 0, 0.1194, 0.25], ["Ba", "8d", 0.2274, 0.2111, 0.6118], ["Er", "8d", 0.0734, 0.3715, 0.8872], ["P", "8d", 0.1023, 0.4947, 0.1401], ["P", "8d", 0.1311, 0.062, 0.9516], ["S", "8d", 0.0155, 0.3874, 0.0987], ["S", "8d", 0.0315, 0.1196, 0.9151], ["S", "8d", 0.0689, 0.3196, 0.6696], ["S", "8d", 0.1469, 0.0697, 0.1135], ["S", "8d", 0.15, 0.1176, 0.3943], ["S", "8d", 0.1518, 0.4326, 0.2702], ["S", "8d", 0.1676, 0.4948, 0.5137], ["S", "8d", 0.192, 0.2083, 0.8853]]}}, "values": {"volume_Å3_per_atom": 26.95, "density_g_per_cm3": 3.41, "formation_energy_eV_per_atom": -1.33, "band_gap_eV": 3.86, "least_direct_gap_eV": 3.89, "magnetic_order_without_4f_moments": "none"}, "measured": ["The calculation began from the structure of COD 4000671 (Klawitter et al., Chemistry of Materials, 2005, doi:10.1021/cm051860n)."], "notes_on_the_results": {"notes": ["Relaxed Ba₃Er₂P₄S₁₆: space group Pbcn, 100 atoms in the primitive cell, 26.95 Å³ per atom, 3.41 g/cm³", "Neighbours: Ba1 has 8 S at 3.35 to 3.52 Å [distorted BaS₈ cube]. Ba2 has 9 S at 3.27 to 3.74 Å. Er has 8 S at 2.76 to 3.10 Å. P1 and P2 have 4 S at 2.01 to 2.09 Å. S1 and S3 have 1 P at 2.06 to 2.07 Å, 2 Er at 2.84 to 3.10 Å and 1 Ba at 3.49 to 3.52 Å. S2 and S6 have 1 P at 2.01 to 2.06 Å, 1 Er at 2.76 to 2.94 Å and 1 Ba at 3.35 to 3.65 Å. S4 has 1 P at 2.07 Å and 3 Ba (1 at 3.32, 1 at 3.41 and 1 at 3.49 Å). S5 has 1 P at 2.02 Å and 2 Ba at 3.27 and 3.46 Å. S7 and S8 have 1 P at 2.04 to 2.09 Å, 1 Er at 2.81 to 2.84 Å and 2 Ba at 3.29 to 3.74 Å. The shortest Ba–P distance is 3.97 Å.", "Formation energy: −1.330 eV per atom, from bcc Ba (space group Im-3m), hcp Er (space group P6_3/mmc), black P (space group Cmce; measured enthalpies usually start from red P or else from white P, which lies higher) and orthorhombic S₈ (space group Fddd).", "Magnetism: no moments. Er's 4f moment is left out, since its 4f electrons are held in the core.", "r²SCAN had relaxed the crystal to 25.16 Å³ per atom.", "Band gap (B3LYP): 3.86 eV, indirect, from Γ to a point near k = (0, 0.38, 0.27). At their nearest, the two edges' k-points lie 0.26 Å⁻¹ apart. The least direct gap is 3.89 eV, at a point near k = (0, 0, 0.17). On this structure r²SCAN's gap is 2.80 eV, and its least direct gap is 2.82 eV. Here k is in the reciprocal axes of the conventional cell."]}, "run_times": {"this_calculation": ["The learned potential PET-OMat, first guess at the structure, which DFT may not use (100 atoms): 16 s on 4 vCPUs (AMD EPYC).", "Our DFT code, r²SCAN single point, 4 runs (100 atoms): from 14 s (2 k-points) to 3.1 min (18 k-points) on 16 vCPUs, summing to 6.2 min.", "Our DFT code, r²SCAN relaxation (100 atoms, 4 k-points, 6 steps): 1.9 min on 16 vCPUs (Intel Xeon).", "Our DFT code, B3LYP relaxation (100 atoms, 2 k-points, 10 steps): 3.8 h on 32 vCPUs (AMD EPYC).", "Our DFT code, r²SCAN single point with band energies, 3 runs (100 atoms, 4 k-points): from 65 s (bands at 10 k-points) to 98 s (bands at 20 k-points) on 16 vCPUs (Intel Xeon), summing to 4.3 min.", "Our DFT code, B3LYP single point with band energies (100 atoms, 2 k-points, bands at 2 k-points): 96 min on 32 vCPUs (AMD EPYC).", "Together these used 176 vCPU-hours."]}}